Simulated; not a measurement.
{"formula": "WMoSe2S2", "space_group": "P-6m2", "property": "point defect", "of": {"defect": "Cr on W's site"}, "method": {"name": "r²SCAN+rVV10 supercell at one k-point, searched from several starting structures in PBEsol, corrected for its size, and set against HSE06's band edges", "program": "VASP 6.6.1, with our DFT code for the band edges and the permittivity, and pydefect 0.10.1 for the correction", "known_error": "Twenty-nine levels of Ti to Cu, nearly all in tetrahedral semiconductors, were 0.2 eV from measured ones on average, but both in gaps of over 3.5 eV were 0.8 too high; formation energies were 0.5 eV off for Schottky and Frenkel pairs, nearly all in halides, and a like calculation of neutral oxygen vacancies was 0.8 eV off."}, "notes": ["Charges from +2 to −2 were calculated, in a supercell of 54 atoms whose images lie 9.7 Å apart. There, at one mean-value k-point, away from Γ, VASP relaxed 24 defect structures with PBEsol, and then, with r²SCAN+rVV10, the best at each charge that the defect held. A relaxation stops, often at its first step in the second functional, once it is predicted to gain under 4 meV more in the first or 8 meV in the second, and that gain is counted. One that runs out of steps may have up to 50 meV left. The size correction (after Kumagai and Oba) uses a static permittivity of 6.1 to 14.9 by axis.", "Where Cr has a partly filled d or f shell, its levels are less sure, since r²SCAN misplaces such a shell."], "caution": "Some of these results are doubtful; see the notes after them.", "values": {"host_band_gap_eV": 1.25, "stable_charges": [0, -1], "transition_levels": [{"charges": "0/-1", "above_valence_band_eV": 0.84, "below_conduction_band_eV": 0.41}], "formation_energy_with_fermi_level_at_valence_band_top_eV": {"0": 1.01, "-1": 1.85, "-2": 3.48}, "formation_energy_with_fermi_level_in_mid_gap_eV": 1.01, "growth_for_these_energies": {"favours_the_defect": "most", "chemical_potentials_from_elements_at_0_K_eV": {"Cr": -2.11, "W": -2.03}, "in_equilibrium_with": ["the phases into which the crystal would decompose, in its place", "elemental Se", "solid WS₂ from the Materials Project", "solid MoSe₂ from the Materials Project", "solid Cr₂S₃ from the Materials Project", "solid Mo₃Se₄S₂ from our own calculations"]}, "unpaired_electrons": {"0": 0, "-1": 1}, "capture_of_a_carrier": {"charge_before": -1, "captures": "hole", "zero_phonon_line_eV": 0.84, "relaxation_energy_eV": 0.16, "mean_phonon_energy_meV": 26, "huang_rhys_factor": 6.1, "classical_barrier_to_nonradiative_capture_eV": 0.72, "emission_peak_if_radiative_eV": 0.68, "emission_width_at_300_K_eV": 0.22}}, "structure": {"cell": {"a": 3.232, "c": 12.814}, "sites": [["W", "1a", 0, 0, 0], ["Mo", "1d", "1/3", "2/3", 0.5], ["Se", "2g", 0, 0, 0.3687], ["S", "2h", "1/3", "2/3", 0.1204]], "relaxed_in": "r²SCAN+rVV10", "starting_structure": "a calculated one from the Alexandria database"}, "ground_state": {"method": "r²SCAN+rVV10", "program": "our DFT code", "energy_above_hull_meV_per_atom": 13, "magnetic_order": "none"}, "notes_on_the_results": {"notes": ["Aligned by the mean electrostatic potential, HSE06's valence-band top lies 0.23 eV below r²SCAN+rVV10's, and its conduction-band bottom 0.10 eV above r²SCAN+rVV10's, whose gap is 0.93 eV with the supercell's settings. These values leave out spin–orbit coupling, which narrows the ground state's gap by 0.04 eV. Unless it is said below, a deep level stays put while those edges move, so its depth changes by that edge's shift.", "At a charge of 0, it has 6 S at 2.35 Å, where W had 6 S at 2.42 Å. At a charge of −1, with one unpaired electron and 64% of the atoms' spin on one Cr, it has 6 S at 2.32 to 2.37 Å, where W had 6 S at 2.42 Å.", "These energies put the crystal 13 meV per atom above its competing phases of other formulas, which is within the functional's error, so it is taken as level with them, which narrows the chemical potentials' range or fixes them.", "At a charge of −1 the defect can capture a hole from the valence-band top, which frees 0.84 eV. The atoms then move, by 1.9 amu^½ Å in mass-weighted distance, and give 0.16 eV to phonons, so the emission peaks at 0.68 eV. By the forces that set off that motion, the phonons' mean energy is 26 meV, and so the Huang–Rhys factor is 6.1. That makes the band 0.15 eV wide at half its height in the cold, and 0.22 eV at 300 K. The two states' parabolas cross 0.72 eV up, which is the classical barrier to capture without light. Any error in HSE06's gap passes into these energies. Stiff modes rule the phonons' mean energy, so the Huang–Rhys factor is a lower bound. This isn't the light of a transition within Cr's own d or f shells, which wasn't calculated. In our tests in GaN, this method's emission peaks were 0.15 to 0.9 eV too low.", "At a charge of −2, where it isn't stable, the last carriers may be the band's own, which only so small a cell holds near the defect. Only the nearest neighbours are listed, so longer bonds may be left out.", "The remaining notes are on the crystal's structure and ground state.", "At its size, the gap in r²SCAN+rVV10 is typically 20 to 40% too narrow, by our tests, and can be under half the real one."]}, "run_times": {"this_property": ["Our DFT code, r²SCAN single point, 2 runs (6 atoms): 3 s (98 k-points) and 6 s (432 k-points) on 4 vCPUs (AMD EPYC).", "Our DFT code, r²SCAN single point with band energies, 3 runs (6 atoms): from 6 s (300 k-points, bands at 12 k-points) to 20 s (300 k-points, bands at 124 k-points) on 4 vCPUs, summing to 35 s.", "Our DFT code, HSE06 single point with band energies (6 atoms, 243 k-points, bands at 2 k-points): 54 s on 16 vCPUs (Intel Xeon).", "Our DFT code, HSE06 single point (6 atoms, 243 k-points): 59 s on 16 vCPUs (AMD EPYC).", "Our DFT code, r²SCAN DFPT Γ-point phonons, permittivity and Born charges with their ground state (6 atoms, 300 k-points, further k-points of its own for the field's response): 19 s on 16 vCPUs (AMD EPYC).", "pydefect, finite-size charge corrections, 21 runs: 2 to 4 s each on 4 vCPUs, summing to 57 s.", "Its runs, timed or not, include those on the perfect crystal, and any on an element, but not those behind its hull of competing phases."]}}